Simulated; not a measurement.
{"formula": "NbO2", "space_group": "I4_1/a", "property": "a dopant's or impurity's charge states, levels and formation energy", "of": {"defect": "interstitial Ag"}, "series": ["Guests between the atoms in NbO2 (I4_1/a)", "Ag between the atoms in different crystals"], "results": {"r²SCAN": {"method": {"name": "r²SCAN supercell at one k-point, searched from several starting structures in PBEsol, corrected for its size, and set against HSE06's band edges, with the energies of the states that are stable or nearly so from a larger supercell of 192 atoms at four k-points", "program": "VASP 6.6.1 for the supercells and the alignment of the band edges, and our DFT code for the host's permittivities, gap in HSE06 and competing phases, with our own scripts for the search, the relaxations and the size correction", "known_error": "As it's run here, against 10 measured levels of interstitials (all in Si or Ge), this method was 0.08 eV off on average, or 7% of the gap (18% at worst), where guessing mid-gap is 27% off. Any that it didn't find in the gap (2) count as at its edge. That passed our mark. As it's run here, against 33 measured levels of 4d and 5d metals on a site (21 in Si or Ge), this method was 0.18 eV off on average, or 14% of the gap (35% at worst), and mostly too high, where guessing mid-gap is 26% off. Any that it didn't find in the gap (5) count as at its edge. That passed our mark. The tests of the method as it's run here weren't blind: the calculation, and our rules for which values count, were refined after results on those cases had been seen, though nothing was fitted to them. Formation energies were checked only for 8 interstitial 3d metals in Si, and were 0.43 eV (16%) from measured ones on average, and mostly too low.", "formation_energies": "They are VASP's, all lowered by 0.04 eV, which is our DFT code's difference from it on single points at a charge of +1, each with its own elements. That is because VASP's PAW files here are lighter."}, "values": {"host_band_gap_in_HSE06_eV": 1.5, "stable_charges": [1, 0], "further_charges_may_be_stable": true, "transition_levels": [{"charges": "+1/0", "above_valence_band_eV": null, "below_conduction_band_eV": null}], "formation_energy_with_fermi_level_at_valence_band_top_eV": {"+1": 4.03, "0": null}, "formation_energy_with_fermi_level_in_mid_gap_eV": 4.78, "growth_for_these_energies": {"favours_the_defect": "most", "chemical_potentials_from_elements_at_0_K_eV": {"Ag": 0.0}, "in_equilibrium_with": ["elemental Ag"]}}, "bader_charges": {"method": "Bader's partition of r²SCAN's density in our DFT code, on VASP's structures and spins, in units of e. They are usually much smaller than formal charges.", "by_the_cell's_charge": {"+3": {"guest": 0.61, "nearest_neighbours": [{"element": "O", "count": 6, "mean_charge": -1.21, "in_the_perfect_crystal": -1.23}]}, "+1": {"guest": 0.6, "nearest_neighbours": [{"element": "O", "count": 6, "mean_charge": -1.22, "in_the_perfect_crystal": -1.23}]}}}, "second_code": {"method": "Our DFT code repeated the stable states in r²SCAN as single points on VASP's structures and spins, with its own PAW files and its own energies of the elements. It then searched each for a lower electronic state, with the spin free and the atoms held. The structures, the band edges, any change in a larger supercell and any hydrogen-like estimate are taken from the first calculation, so those aren't checked.", "formation_energy_from_the_elements_in_mid_gap": {"VASP_eV": 4.82, "dft_eV": 4.78, "difference_as_percent": -0.9}, "search_by_charge": {"+3": "It found no state more than 0.05 eV lower.", "+1": "It found no state more than 0.05 eV lower."}}}, "HSE06": {"method": {"name": "HSE06 supercell at one k-point, with the atoms relaxed from where r²SCAN left them after a search in PBEsol, and corrected for its size, with r²SCAN's changes of energy in a larger supercell of 192 atoms at four k-points", "program": "Our DFT code, after the semilocal runs in VASP 6.6.1, with our own scripts for the search, the relaxations and the size correction", "known_error": "As it's run here, against 9 measured levels of interstitials (all in Si or Ge), this method was 0.13 eV off on average, or 12% of the gap (28% at worst), where guessing mid-gap is 26% off. Any that it didn't find in the gap (2) count as at its edge. That missed our pass mark, since it lacked over a fifth of the levels. It gave no value for 1 more. As it's run here, against 33 measured levels of 4d and 5d metals on a site (21 in Si or Ge), this method was 0.12 eV off on average, or 10% of the gap (32% at worst), and mostly too high, where guessing mid-gap is 26% off. Any that it didn't find in the gap (6) count as at its edge. That passed our mark. The tests of the method as it's run here weren't blind: the calculation, and our rules for which values count, were refined after results on those cases had been seen, though nothing was fitted to them."}, "values": {"host_band_gap_eV": 1.5, "stable_charges": null, "transition_levels": [{"charges": "+3/+1", "above_valence_band_eV": null, "below_conduction_band_eV": null}, {"charges": "+1/-1", "above_valence_band_eV": null, "below_conduction_band_eV": null}]}}, "DD-RSH-CAM": {"method": {"name": "DD-RSH-CAM supercell at one k-point, with the atoms relaxed from where r²SCAN left them after a search in PBEsol, and corrected for its size, with r²SCAN's changes of energy in a larger supercell of 192 atoms at four k-points", "program": "Our DFT code, after the semilocal runs in VASP 6.6.1, with our own scripts for the search, the relaxations and the size correction", "known_error": "As it's run here, against 9 measured levels of interstitials (all in Si or Ge), this method was 0.23 eV off on average, or 20% of the gap (54% at worst), and mostly too high, where guessing mid-gap is 26% off. Any that it didn't find in the gap (2) count as at its edge. That missed our pass mark, since it lacked over a fifth of the levels. It gave no value for 1 more. As it's run here, against 31 measured levels of 4d and 5d metals on a site (21 in Si or Ge), this method was 0.17 eV off on average, or 13% of the gap (32% at worst), and mostly too high, where guessing mid-gap is 25% off. Any that it didn't find in the gap (6) count as at its edge. That passed our mark. It gave no value for 2 more. The tests of the method as it's run here weren't blind: the calculation, and our rules for which values count, were refined after results on those cases had been seen, though nothing was fitted to them."}, "values": {"host_band_gap_eV": 1.53, "stable_charges": null, "transition_levels": [{"charges": "+3/+1", "above_valence_band_eV": null, "below_conduction_band_eV": null}, {"charges": "+1/-1", "above_valence_band_eV": null, "below_conduction_band_eV": null}]}}}, "agreement": "This defect has settled charges or levels only in r²SCAN, so no other functional confirms them.", "formation_energy_from_the_elements_in_mid_gap": {"about": "The guest comes from its element at 0 K, and any atom that it replaces returns to its own, so no compound limits their chemical potentials. The Fermi level is in the middle of HSE06's gap, and each method has its own lowest charge there. The elements have r²SCAN's structures and magnetic orders in each method, but for weak moments and moves worth under 0.05 eV, and any change that r²SCAN found in a larger supercell is added in each. Unless it's noted otherwise, the r²SCAN and rev-vdW-DF2 values are VASP's, shifted by our DFT code's difference from it on single points in r²SCAN. The HSE06 value comes from the same code and supercells as its levels, with no dispersion forces. The rev-vdW-DF2 value comes from single points in VASP on r²SCAN's structures and spins, at each charge within 0.5 eV of the lowest in r²SCAN. HSE06's and rev-vdW-DF2's formation energies haven't been checked against measurements.", "r²SCAN": {"program": "VASP, shifted towards our DFT code", "charge": 1, "energy_eV": 4.78}, "HSE06": {"no_value": "It isn't settled in this method."}, "rev-vdW-DF2": {"program": "VASP, shifted towards our DFT code", "charge": 1, "energy_eV": 4.39}, "agreement": {"on_the_sign": "they agree", "spread_eV": 0.39, "spread_as_percent_of_the_mean_size": 9}}, "explaining_quantities": {"about": "These are for the first supercell, and the charges that came out stable, except those whose energy is only an estimate. Each functional relaxes from the last one's structure, and stops once it's predicted to gain under 8 meV more (16 in r²SCAN, after its first step), so distances may be a few hundredths of an Å off its own minimum, or still the last one's. One k-point can split bonds that should be equal, by as much as 6% for a soft centre in a narrow gap, and so a splitting of that size doesn't show a real distortion. A guest's move off its site may be false too. Orbitals are Kohn–Sham ones at the supercell's one k-point, which misses the band edges, and count from that functional's own valence-band top with no correction for the cell's charge, so they aren't transition levels. The nearest atoms needn't all be bonded.", "host_band_edges_on_r²SCAN's_structure_with_the_mean_potentials_aligned": {"r²SCAN": {"valence_band_top_eV": 0.0, "conduction_band_bottom_eV": 0.7}, "HSE06": {"valence_band_top_eV": -0.5, "conduction_band_bottom_eV": 1.0}}, "host_static_permittivity_in_r²SCAN_principal_values": [21.6, 35.6, 35.6], "r²SCAN": {"moments_and_shares": "within VASP's atomic spheres", "by_charge": {"+3": {"is_settled": false, "nearest_atoms_Å": {"O": [2.15, 2.18, 2.3, 2.33, 2.36, 2.42]}, "largest_move_of_a_host_atom_Å": 0.49, "the_cell's_moment_μB": 0, "highest_filled_orbital": {"eV": 0.16, "percent_on_the_guest": 0}, "lowest_empty_orbital": {"eV": 0.69, "percent_on_the_guest": 1}}, "+1": {"nearest_atoms_Å": {"O": [2.15, 2.21, 2.21, 2.23, 2.5, 2.52]}, "largest_move_of_a_host_atom_Å": 0.48, "the_cell's_moment_μB": 0, "highest_filled_orbital": {"eV": 0.07, "percent_on_the_guest": 0}, "lowest_empty_orbital": {"eV": 0.68, "percent_on_the_guest": 1}}}}, "HSE06": {"moments_and_shares": "Hirshfeld's and Voronoi's, in our DFT code", "by_charge": {"+3": {"is_settled": false, "nearest_atoms_Å": {"O": [2.14, 2.17, 2.27, 2.32, 2.38, 2.51]}, "largest_move_of_a_host_atom_Å": 0.52, "the_cell's_moment_μB": 0, "highest_filled_orbital": {"eV": 0.27, "percent_on_the_guest": 0}, "lowest_empty_orbital": {"eV": 1.54, "percent_on_the_guest": 1}}, "+1": {"is_settled": false, "nearest_atoms_Å": {"O": [2.12, 2.18, 2.18, 2.27, 2.51, 2.58]}, "largest_move_of_a_host_atom_Å": 0.5, "the_cell's_moment_μB": 0, "highest_filled_orbital": {"eV": 0.15, "percent_on_the_guest": 0}, "lowest_empty_orbital": {"eV": 1.51, "percent_on_the_guest": 1}}, "-1": {"is_settled": false, "nearest_atoms_Å": {"O": [2.15, 2.17, 2.26, 2.28, 2.46, 2.56]}, "largest_move_of_a_host_atom_Å": 0.5, "the_cell's_moment_μB": 0, "highest_filled_orbital": {"eV": 0.72, "percent_on_the_guest": 2}, "lowest_empty_orbital": {"eV": 1.55, "percent_on_the_guest": 0}}}}, "DD-RSH-CAM": {"moments_and_shares": "Hirshfeld's and Voronoi's, in our DFT code", "by_charge": {"+3": {"is_settled": false, "nearest_atoms_Å": {"O": [2.15, 2.19, 2.21, 2.3, 2.42, 2.6]}, "largest_move_of_a_host_atom_Å": 0.56, "the_cell's_moment_μB": 0, "highest_filled_orbital": {"eV": 0.23, "percent_on_the_guest": 0}, "lowest_empty_orbital": {"eV": 1.58, "percent_on_the_guest": 1}}, "+1": {"is_settled": false, "nearest_atoms_Å": {"O": [2.11, 2.18, 2.2, 2.32, 2.44, 2.56]}, "largest_move_of_a_host_atom_Å": 0.56, "the_cell's_moment_μB": 0, "highest_filled_orbital": {"eV": 0.11, "percent_on_the_guest": 0}, "lowest_empty_orbital": {"eV": 1.54, "percent_on_the_guest": 1}}, "-1": {"is_settled": false, "nearest_atoms_Å": {"O": [2.16, 2.18, 2.24, 2.27, 2.46, 2.58]}, "largest_move_of_a_host_atom_Å": 0.52, "the_cell's_moment_μB": 0, "highest_filled_orbital": {"eV": 0.67, "percent_on_the_guest": 2}, "lowest_empty_orbital": {"eV": 1.57, "percent_on_the_guest": 0}}}}}, "structure": {"host": {"relaxed_in": "r²SCAN", "relaxed_by": "our DFT code", "origin_choice": 2, "cell": {"a": 13.726, "c": 5.99}, "sites": [["Nb", "16f", 0.114, 0.1244, 0.4736], ["Nb", "16f", 0.1251, 0.3845, 0.2206], ["O", "16f", 0.0127, 0.3742, 0.9898], ["O", "16f", 0.0259, 0.3757, 0.5032], ["O", "16f", 0.1251, 0.0129, 0.2573], ["O", "16f", 0.125, 0.0239, 0.7486]], "starting_structure": "a measured one from the Crystallography Open Database"}, "defect_in_r²SCAN": {"supercell_vectors_Å": [[-6.863, -6.863, -2.995], [-6.863, 6.863, -2.995], [0.0, 0.0, -11.981]], "the_16_nearest_atoms_from_the_guest_by_charge_Å": {"+3, not settled": [["O", 2.14, -0.18, -0.14], ["O", -2.16, 0.29, -0.06], ["O", -0.46, -1.82, 1.33], ["O", 0.32, 1.85, 1.37], ["O", -0.41, -1.73, -1.55], ["O", 0.39, 1.8, -1.57], ["Nb", 1.62, -1.73, -1.48], ["Nb", -1.72, 1.85, 1.24], ["Nb", -1.63, 1.78, -1.48], ["Nb", -2.14, -1.91, -0.1], ["Nb", 1.9, -1.76, 1.27], ["Nb", 2.12, 1.97, -0.15], ["O", 1.52, -0.35, 2.76], ["O", -1.74, 0.41, 2.81], ["O", 1.65, -0.33, -3.04], ["O", -1.72, 0.42, -3.05]], "+1": [["O", 0.21, -2.09, 0.48], ["O", -0.2, 2.17, 0.36], ["O", -1.91, -0.26, -1.1], ["O", 1.92, 0.37, -1.08], ["O", -1.71, -0.28, 1.8], ["O", 1.75, 0.46, 1.76], ["Nb", -1.83, 1.77, -0.96], ["Nb", 1.76, -1.89, -0.99], ["Nb", -1.94, -1.97, 0.45], ["Nb", 1.98, 2.0, 0.26], ["O", 0.4, -1.49, -2.52], ["Nb", 1.8, -1.54, 1.76], ["O", -0.34, 1.79, -2.53], ["Nb", -1.72, 2.04, 1.78], ["Nb", 1.6, 1.77, -2.52], ["Nb", -1.57, -1.55, -2.82]]}}}, "notes": {"on all the methods": ["The perfect crystal gains by a distortion that a defect or a carrier set off in another calculation, so it is probably unstable at 0 K. These numbers count from the undistorted form, and a state whose cell has taken up that distortion comes out too low.", "Charges from +3 to −1 were calculated, in a supercell of 96 atoms whose images lie 10.2 Å apart. There, at one mean-value k-point, away from Γ, VASP relaxed 121 defect structures with PBEsol, and then, with r²SCAN, the best at each charge that the defect held. A relaxation stops, often at its first step in the second functional, once it is predicted to gain under 4 meV more in the first or 8 meV in the second (16 after its first step), and that gain is counted. One that runs out of steps may have up to 50 meV left. The size correction (after Kumagai and Oba) uses a static permittivity of 22 to 36 by axis. Of the structures in PBEsol, 60 began from random places, at charges of +3, +2, +1, 0 and −1, and 24 of these came to no usable end. Where PBEsol left other forms near the best there, the lowest few were relaxed in r²SCAN too. Last, two in PBEsol began from the best structure of a nearby charge. That stage found no clearly lower state that is counted. Since the first supercell's size can decide between close structures, five more of them, at charges of +3 and +1, were relaxed in r²SCAN in a larger one too. Of those, one gave no usable energy. No clearly lower state came of that.", "No charge more positive than +3 was calculated, though it may reach one, so a level may be missing, and the formation energy too high.", "Only its likeliest places and some random ones were calculated, so a lower one may have been missed.", "A guest that takes a host atom's site, and leaves that atom between the others, can count as this defect too, but the search often misses such forms. The values aren't compared with those of the two as separate defects, which may cost less.", "Only the nearest neighbours are listed, so longer bonds may be left out.", "Every value leaves out spin–orbit coupling, which in r²SCAN hardly changes the host's gap.", "The host was relaxed with its symmetry kept. On a coarser k-mesh that both codes took, VASP's gap with the supercell's PAW files differs from our DFT code's in HSE06 by −0.031 eV (−2.1%).", "DD-RSH-CAM's share of exact exchange comes from the electronic permittivity in r²SCAN, and wasn't made self-consistent. Fitted to the screening in the random-phase approximation on r²SCAN's bands, its inverse range is 1.37 Å⁻¹.", "The search can still miss a lower structure. In 91 settled defects of a random sample, twelve further random starting structures at each charge that they held lowered the least energy at some Fermi level by over 0.1 eV in 11, in r²SCAN's first supercell. The median of those falls was 0.4 eV (17% of the gap), and the largest 1.9 eV. Counting unstable charges too, 27 of 424 states fell by over 0.1 eV. This record's values include no such further random structures.", "To scale any error here, 0.1 eV is 6.7% of this crystal's gap in HSE06. The tests and other runs of ours that the methods' notes cite mostly used earlier builds of the programs."], "on r²SCAN": ["Aligned by the mean electrostatic potential, HSE06's valence-band top lies 0.50 eV below r²SCAN's, and its conduction-band bottom 0.31 eV above r²SCAN's, whose gap is 0.70 eV with the supercell's settings. Unless it is said below, a deep level stays put while those edges move, so its depth changes by that edge's shift.", "With r²SCAN, VASP also relaxed the states that are stable or nearly so in a larger supercell, of 192 atoms whose images lie 13.2 Å apart, and corrected them likewise. That changed their energies by +0.66 eV at +3 and +0.08 eV at +1. In that cell they and the perfect crystal were last relaxed with four k-points in place of one, which by itself changed their energies by up to 0.06 eV. The results include those changes, while the structures are the first cell's. Any other charge takes the change of the nearest one that was repeated. Counting from the valence-band top, the first cell alone gave (+3/+1) unsettled at 0.84 eV; (+1/0) not settled. A still larger cell might move the formation energy by up to as much again, either way.", "The level (+1/0) isn't settled: at a charge of 0, its electron might trap itself in so polar a crystal, and no distortion that would trap it was calculated. It isn't known whether the defect can turn negative.", "At a charge of +1, it has 6 O at 2.15 to 2.52 Å. At a charge of +3, it has 6 O at 2.15 to 2.42 Å.", "Where Ag has a partly filled d or f shell, its levels are less sure, since r²SCAN misplaces such a shell. No sure result came of the search for a distortion that traps an electron at a charge of +3, so a lower state at a charge of +2 may have been missed.", "These further numbers aren't settled. States at a charge of +2 and 0 aren't counted, since a carrier might trap itself more deeply. A state at a charge of −1 isn't counted, since a carrier is too loosely held for this method to be trusted on its energy. If they are counted, then by r²SCAN's own states, at +3, +2, +1, 0 and −1, the metastable (+3/+2) lies 0.70 eV above the valence-band top, (+1/0) lies 0.13 eV below the conduction-band bottom and (0/−1) lies 0.08 eV below the conduction-band bottom. A carrier in a wide orbital is counted from its band edge there, and moves with it from r²SCAN to HSE06. The energy of so spread an electron depends on the cell. At its one k-point, the perfect crystal's lowest empty level lies 0.05 eV above the conduction-band bottom.", "At a charge of +3, but for the move of the valence-band top to HSE06's, holes are bound hardly more deeply than in the perfect crystal, if at all, and may lie on the host. So that charge isn't counted. Whether a charge more positive than +1 is stable isn't known, since that turns on an energy that this method can't give.", "These numbers aren't settled, and are only for information. With the Fermi level at the valence-band top, the formation energy came out at 2.93 eV at a charge of +3 and 5.45 eV or less at 0. A bound isn't a run's energy, but that of the next charge with a weakly bound carrier added. Counted from the valence-band top, the runs put the level (+3/+1) at 0.55 eV.", "The chemical potentials rest on energies at 0 K in r²SCAN, by our DFT code, of the elements, the host and any competing phases, each relaxed within its symmetry and searched for lower magnetic states in small cells. Those phases were picked from lists of known and predicted crystals by earlier calculations and learned potentials' estimates, so one may have been missed. Unmeasured cells that seem to be only the host with a little of the guest weren't counted."], "on HSE06": ["Our DFT code then relaxed the perfect cell and five of the defect's structures in HSE06, on the same lattice. The perfect cell's atoms moved by up to 0.03 Å, which gained 0.30 eV, and the defect's structures were given the same moves beforehand. The valence-band top and the gap of 1.50 eV are HSE06's by our DFT code for the crystal's own cell, whose atoms were relaxed likewise, but on a k-mesh and with its symmetry kept. That hardly changed the gap.", "The study in r²SCAN has these doubts. At a charge of +3, but for the move of the valence-band top to HSE06's, holes are bound hardly more deeply than in the perfect crystal, if at all, and may lie on the host. So that charge isn't counted. Whether a charge more positive than +1 is stable isn't known, since that turns on an energy that this method can't give. The hybrid started only from its structures, so a level beside a charge of +3 isn't settled here either.", "At each structure's end our DFT code searched for a lower electronic state, with the net spin free. The atoms were held in that search, so it can miss a state that is lower only once they have moved. At a charge of −1 the state that counts is that search's, with opposed moments and no net spin, and lies 0.13 eV below the state with no net spin from which the search began, which is part of its gain on relaxing.", "With r²SCAN, VASP also relaxed the states that are stable or nearly so in a larger supercell, of 192 atoms whose images lie 13.2 Å apart, and corrected them likewise. That changed their energies by +0.66 eV at +3 and +0.08 eV at +1. In that cell they and the perfect crystal were last relaxed with four k-points in place of one, which by itself changed their energies by up to 0.06 eV. HSE06 wasn't run in that cell, and its energies at those charges are given the same changes. Any other charge takes the change of the nearest one that was repeated.", "As the Fermi level rises through the gap, the defect's charge seems to go from +3 to +1, then −1. (+3/+1) isn't settled: at a charge of +2, no sure result came of the search for a distortion that traps its electron. Whatever that state's energy, the charges +3 and +1 cross 0.44 eV above the valence-band top and 1.06 eV below the conduction-band bottom. The charge of +1 may not be stable at all, since the state at a charge of +2 may lie lower. (+1/−1) isn't settled: at a charge of 0, its electron might trap itself in so polar a crystal, and no distortion that would trap it was calculated. Whatever that state's energy, the charges +1 and −1 cross 1.22 eV above the valence-band top and 0.28 eV below the conduction-band bottom, so the donor level is at least that deep. The charge of −1 may not be stable at all, since the state at a charge of 0 may lie lower.", "Counting from the valence-band top, the study from r²SCAN's energies, in the same gap, has (+3/+1) unsettled at 0.55 eV; (+1/0) not settled. Not all of that study's levels are settled.", "At a charge of +1, it has 6 O at 2.12 to 2.58 Å. At a charge of +3, it has 6 O at 2.14 to 2.51 Å. At a charge of −1, it has 6 O at 2.15 to 2.56 Å.", "The defect's own relaxation in HSE06 gained 0.67 eV at +3, 0.49 eV at +1 and 0.52 eV at −1.", "Where Ag has a partly filled d or f shell, its levels are less sure, since its starting structures and spins come from semilocal functionals, and a hybrid too can misplace such a shell. No sure result came of the search for a distortion that traps an electron at a charge of +3, so a lower state at a charge of +2 may have been missed.", "These further numbers aren't settled. States at a charge of +2 and 0 aren't counted, since a carrier is held only weakly or loosely, and a distortion that wasn't calculated might trap it. If they are counted, then by HSE06's own states, at +3, +2, +1, 0 and −1, the metastable (+3/+2) lies 0.49 eV above the valence-band top, (+1/0) lies 0.31 eV below the conduction-band bottom, (0/−1) lies 0.25 eV below the conduction-band bottom and the uncounted state at a charge of +2 misses being stable by 0.05 eV."], "on DD-RSH-CAM": ["Our DFT code then relaxed the perfect cell and five of the defect's structures in DD-RSH-CAM, on the same lattice. The perfect cell's atoms moved by up to 0.04 Å, which gained 0.40 eV, and the defect's structures were given the same moves beforehand. The valence-band top and the gap of 1.53 eV are DD-RSH-CAM's by our DFT code for the crystal's own cell, whose atoms were relaxed likewise, but on a k-mesh and with its symmetry kept. That narrowed the gap by 0.02 eV. DD-RSH-CAM's share of exact exchange falls from 100% at short range to 10% at long range, which is the inverse of the crystal's electronic permittivity, and is half way between at 0.3 Å. Where a band edge is made of d levels whose shell isn't full, DD-RSH-CAM's gap can be far too wide: by 1 to 3 eV in the monoxides from MnO to NiO (Liu et al., 2020, J. Phys.: Condens. Matter 32, 015502). In our tests it is 0.7 eV too wide in TiO₂, whose shell is empty, and in LiCoO₂, whose cobalt has no moment, it is 6.5 eV where HSE06 gives 4.2.", "The study in r²SCAN has these doubts. At a charge of +3, but for the move of the valence-band top to HSE06's, holes are bound hardly more deeply than in the perfect crystal, if at all, and may lie on the host. So that charge isn't counted. Whether a charge more positive than +1 is stable isn't known, since that turns on an energy that this method can't give. The hybrid started only from its structures, so a level beside a charge of +3 isn't settled here either.", "At each structure's end our DFT code searched for a lower electronic state, with the net spin free. The atoms were held in that search, so it can miss a state that is lower only once they have moved. At a charge of −1 the state that counts is that search's, with opposed moments and no net spin, and lies 0.11 eV below the state with no net spin from which the search began, which is part of its gain on relaxing.", "With r²SCAN, VASP also relaxed the states that are stable or nearly so in a larger supercell, of 192 atoms whose images lie 13.2 Å apart, and corrected them likewise. That changed their energies by +0.66 eV at +3 and +0.08 eV at +1. In that cell they and the perfect crystal were last relaxed with four k-points in place of one, which by itself changed their energies by up to 0.06 eV. DD-RSH-CAM wasn't run in that cell, and its energies at those charges are given the same changes. Any other charge takes the change of the nearest one that was repeated.", "As the Fermi level rises through the gap, the defect's charge seems to go from +3 to +1, then −1. (+3/+1) isn't settled: at a charge of +2, no sure result came of the search for a distortion that traps its electron. Whatever that state's energy, the charges +3 and +1 cross 0.49 eV above the valence-band top and 1.03 eV below the conduction-band bottom. The charge of +1 may not be stable at all, since the state at a charge of +2 may lie lower. (+1/−1) isn't settled: at a charge of 0, its electron might trap itself in so polar a crystal, and no distortion that would trap it was calculated. Whatever that state's energy, the charges +1 and −1 cross 1.21 eV above the valence-band top and 0.32 eV below the conduction-band bottom, so the donor level is at least that deep. The charge of −1 may not be stable at all, since the state at a charge of 0 may lie lower.", "Counting from the valence-band top, the study from r²SCAN's energies, in HSE06's gap of 1.5 eV, has (+3/+1) unsettled at 0.55 eV; (+1/0) not settled. Not all of that study's levels are settled.", "At a charge of +1, it has 6 O at 2.11 to 2.56 Å. At a charge of +3, it has 6 O at 2.15 to 2.60 Å. At a charge of −1, it has 6 O at 2.16 to 2.58 Å.", "The defect's own relaxation in DD-RSH-CAM gained 0.89 eV at +3, 0.57 eV at +1 and 0.54 eV at −1.", "Where Ag has a partly filled d or f shell, its levels are less sure, since its starting structures and spins come from semilocal functionals, and a hybrid too can misplace such a shell. No sure result came of the search for a distortion that traps an electron at a charge of +3, so a lower state at a charge of +2 may have been missed.", "These further numbers aren't settled. States at a charge of +2 and 0 aren't counted, since a carrier is held only weakly or loosely, and a distortion that wasn't calculated might trap it. If they are counted, then by DD-RSH-CAM's own states, at +3, +2, +1, 0 and −1, the metastable (+3/+2) lies 0.55 eV above the valence-band top, (+1/0) lies 0.38 eV below the conduction-band bottom, (0/−1) lies 0.26 eV below the conduction-band bottom and the uncounted state at a charge of +2 misses being stable by 0.05 eV."]}, "run_times": ["HSE06 single point, with a search for lower states, in our DFT code (96 atoms): 24 s on one H100.", "HSE06 relaxation, with a search for lower states, in our DFT code (96 atoms): 22 s on one H200.", "HSE06 band edges of the host in our DFT code (48 atoms): 78 s on 16 vCPUs (AMD EPYC).", "HSE06 relaxation of the host's own cell in our DFT code (48 atoms): 531 s on 8 vCPUs (AMD EPYC).", "HSE06 band edges of the host in our DFT code (48 atoms): 174 s on 8 vCPUs (AMD EPYC).", "HSE06 relaxation, with a search for lower states, in our DFT code, 6 runs (96 to 97 atoms): 745 to 11,745 s each on 8 vCPUs (AMD EPYC, Intel Xeon).", "DD-RSH-CAM single point, with a search for lower states, in our DFT code (96 atoms): 1,135 s on 8 vCPUs (AMD EPYC).", "DD-RSH-CAM relaxation, with a search for lower states, in our DFT code, 7 runs (96 to 97 atoms): 818 to 11,945 s each on 8 vCPUs (AMD EPYC, Intel Xeon).", "DD-RSH-CAM band edges of the host in our DFT code (48 atoms): 197 s on 16 vCPUs (AMD EPYC).", "DD-RSH-CAM relaxation of the host's own cell in our DFT code (48 atoms): 778 s on 8 vCPUs (AMD EPYC).", "DD-RSH-CAM band edges of the host in our DFT code (48 atoms): 281 s on 8 vCPUs (AMD EPYC).", "HSE06 single point of a reference in our DFT code (1 atoms): 16 s on 8 vCPUs (AMD EPYC).", "r²SCAN single point, with a search for lower states, in our DFT code, 3 runs (96 to 97 atoms): 168 to 560 s each on 8 vCPUs (AMD EPYC, Intel Xeon).", "r²SCAN single point of a reference in our DFT code (1 atoms): 4 s on 8 vCPUs (AMD EPYC)."]}